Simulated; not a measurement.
{"formula": "CoNi2Pd", "space_group": "R3m", "property": "Bader charges", "method": {"name": "r²SCAN, with Bader's analysis of the density", "program": "our DFT code", "known_error": "In our tests on over 100 crystals, our DFT code's and VASP's mean charges of an element differed by 0.01 e in the median, and by about 0.3 e at most, in perchlorates, where our DFT code's match a calculation with all the electrons."}, "notes": ["A Bader charge is not an oxidation state: in a salt it's usually smaller, and in an alloy it also counts how the atoms share the space.", "Our own script averages the atoms' charges, and gives any maximum of the density on a bond between two like atoms of a non-metal or metalloid to those atoms.", "Electrons between the atoms, as in an electride, count as an atom's unless the density has a maximum there.", "The remaining notes are on the crystal's structure and ground state.", "r²SCAN puts the magnetic metals Cr, Fe and Co too low in energy beside many of their compounds, so one that has been made can seem unstable, most of all where that element is among its competing phases.", "r²SCAN can give a metal moments that are too large, or that the real one lacks, and can choose the wrong order."], "structure": {"cell": {"a": 2.579, "c": 24.707}, "sites": [["Co", "3a", 0, 0, 0], ["Ni", "3a", 0, 0, 0.2553], ["Ni", "3a", 0, 0, 0.4112], ["Pd", "3a", 0, 0, 0.8332]], "relaxed_in": "r²SCAN", "starting_structure": "a calculated one from the Alexandria database"}, "values": {"mean_charges_e": {"Co": 0.15, "Ni": 0.02, "Pd": -0.2}, "mean_basin_volumes_Å3": {"Co": 10.9, "Ni": 11.2, "Pd": 14.1}}, "ground_state": {"method": "r²SCAN", "program": "our DFT code", "energy_above_hull_meV_per_atom": 87, "magnetic_order": "ferromagnetic"}, "run_times": {"this_property": ["Our DFT code, r²SCAN single point with Bader charges (4 atoms, 5,400 k-points, spin-polarised): 79 s on 16 vCPUs (Intel Xeon)."]}}